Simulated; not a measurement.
{"formula": "CsSn2(AsO4)3", "space_group": "R-3c", "property": "elastic stiffness", "method": {"name": "r²SCAN, from the stresses under strains of about 1% with the atoms relaxed, at 0 K", "program": "dft", "known_error": "In our tests of r²SCAN on semiconductors and insulators without moments, the bulk modulus was typically 6% from the measured one (167 crystals), and the shear modulus 4%, mostly too high (57)."}, "notes": ["The constants are the independent ones, in Voigt's notation, with x along a and y in the plane of a and b.", "The first three moduli are a polycrystal's, as Hill's means of Reuss's and Voigt's bounds, and they give the sound speeds and the Debye temperature. The hydrostatic bulk modulus is a single crystal's, in the limit of zero pressure. The minimum conductivity is Cahill's estimate of what vibrations alone would carry in the same solid fully disordered, at high temperature, and isn't the crystal's.", "An elastically stable crystal can still have unstable vibrations.", "The values leave out spin–orbit coupling.", "The remaining notes are on the crystal's structure and ground state.", "The gap in r²SCAN is typically 20 to 30% too narrow, by our tests."], "structure": {"cell": {"a": 8.7, "c": 25.483}, "sites": [["Cs", "6b", 0, 0, 0], ["Sn", "12c", 0, 0, 0.153], ["As", "18e", 0.2766, 0, 0.25], ["O", "36f", 0.0355, 0.1967, 0.8974], ["O", "36f", 0.0856, 0.2199, 0.1991]], "relaxed_in": "r²SCAN", "starting_structure": "a calculated one from the Materials Cloud three-dimensional crystals database, as copied in the data set Massive Atomic Diversity"}, "values": {"bulk_modulus_GPa": 100, "shear_modulus_GPa": 44.1, "young_modulus_GPa": 115, "poisson_ratio": 0.31, "elastically_stable": true, "elastic_constants_GPa": {"C11": 132, "C12": 61.6, "C13": 89.0, "C33": 198, "C44": 61.8, "C14": -8.6}, "density_g_per_cm3": 4.69, "hydrostatic_bulk_modulus_GPa": 96.3, "bulk_modulus_bounds_GPa": [96.3, 105], "shear_modulus_bounds_GPa": [41.6, 46.6], "universal_anisotropy_index": 0.68, "bulk_over_shear_modulus": 2.28, "young_moduli_along_x_y_z_GPa": [85.2, 85.2, 116], "linear_compressibilities_along_x_y_z_per_TPa": [4.84, 4.84, 0.7], "longitudinal_sound_speed_km_per_s": 5.83, "transverse_sound_speed_km_per_s": 3.07, "mean_sound_speed_km_per_s": 3.43, "debye_temperature_K": 410, "minimum_lattice_thermal_conductivity_W_per_m_K": 1.1}, "ground_state": {"method": "r²SCAN", "program": "dft", "energy_above_hull_meV_per_atom": 0, "magnetic_order": "none"}, "run_times": {"this_property": ["r²SCAN relaxation in a fixed cell for the elastic constants, 2 runs (36 atoms, 50 k-points, 6 steps): 83 s to 4.8 min each on 4 vCPUs.", "r²SCAN relaxation in a fixed cell for the elastic constants, 3 runs (36 atoms, 50 k-points): from 13 s (3 steps) to 45 s (6 steps) on 16 vCPUs (AMD EPYC), summing to 1.7 min.", "Together these used 51 vCPU-minutes."]}}